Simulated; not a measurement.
{"formula": "ZrPd4Sn", "space_group": "Cmmm", "property": "Mössbauer parameters", "of": {"nucleus": "119Sn"}, "method": {"name": "r²SCAN", "program": "dft", "known_error": "In our tests its isomer shifts missed 27 measured ones by 0.12 mm/s on average, and its splittings were typically a quarter off, and too large for tin(II)."}, "notes": ["The parameters are for atoms at rest. Velocities are for the γ ray of 23.87 keV. The splitting has the sign of eQVzz, for the excited level's tabulated quadrupole moment Q of −132 mb (Stone, IAEA, INDC(NDS)-0833, 2021).", "The isomer shift is against CaSnO₃ or SnO₂, from the density at the nucleus by a straight line that is fitted to the measured shifts of 27 sites. How well it ranks similar crystals hasn't been tested.", "Spin–orbit coupling is left out, which can move the gradients at and beside Sn. In our tests it moved some heavy elements' by next to nothing, and Bi's in Bi₂Se₃ by over half."], "structure": {"cell": {"a": 4.8, "b": 8.737, "c": 4.798}, "sites": [["Zr", "2a", 0, 0, 0], ["Pd", "4i", 0, 0.337, 0], ["Pd", "4j", 0, 0.1638, 0.5], ["Sn", "2c", 0.5, 0, 0.5]], "relaxed_in": "r²SCAN", "starting_structure": "a calculated one from the Alexandria database"}, "values": {"sites": {"Sn": {"isomer_shift_mm_per_s": 1.33, "quadrupole_splitting_mm_per_s": -0.34, "Vzz_1e21_V_per_m2": 4.0, "asymmetry": 0.35, "Vzz_axis": "along b (towards a neighbouring Pd)"}}}, "ground_state": {"method": "r²SCAN", "program": "dft", "energy_above_hull_meV_per_atom": 60, "magnetic_order": "none"}, "notes_on_the_results": {"notes": ["By Löwdin's projections, Sn's valence shell holds 1.30 s and 2.91 p electrons, of which the p orbital along the axis of Vzz holds 0.93 electrons, and the two across it 0.99 each on average. These counts move charge from anions to cations, so they compare only between sites with like neighbours, and to about 0.03 electron. In our tests an imbalance of under 0.2 electron followed the gradient poorly. In a few test crystals an s electron was worth about +3.6 mm/s of shift, and a p electron −0.4.", "The remaining notes are on the crystal's structure and ground state.", "The crystal's relaxation began in space group C2/m with 6 atoms in the primitive cell, and ended within 0.03 Å of the higher symmetry of space group Cmmm."]}, "run_times": {"this_property": ["r²SCAN single point with electric field gradients, 2 runs (6 atoms): 16 s (1,890 k-points) and 22 s (3,888 k-points) on 16 vCPUs (AMD EPYC).", "r²SCAN single point (6 atoms, 900 k-points): 37 s on 4 vCPUs (AMD EPYC).", "Together these used 13 vCPU-minutes."]}}